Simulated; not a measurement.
{"what": "The least recoil energy that knocks W off a surface, as in sputtering and in the ion step of plasma atomic layer etching", "surface": "bare W(110), then modified (added H: 6 in the cell, or 7.1 per nm²)", "kick": "It's given to the W atom, along the outward normal.", "series": "Other records change the material, its ending, the modifier, its coverage, the kicked atoms or the angle.", "method": "Born–Oppenheimer molecular dynamics in plane-wave PAW DFT, with r²SCAN in VASP, a cutoff of 400 eV and no dipole correction. It has a shifted 2×2 mesh, Gaussian smearing of 0.2 eV, whose free energy it follows, and the PAW files H and W.", "search": "The kicked atoms are given one common velocity, and the rest start still, at 0 K. Velocity Verlet moves them on VASP's forces, with no thermostat and a time step that keeps each move under about 0.1 Å. As bonds stretch, the electrons are solved again from spin-polarised starts, and a lower state is taken. A trial near the threshold then goes back to about where that state became the lower. The energy that it still gains is added to the outward motion of the kicked atoms and their ligands. A trial ends once the leading atom has turned back, or has come clear, with whatever it carries, by 2.5 Å more than the covalent radii's sum and at least 4 Å, or by 0.8 Å less once it's over the whole slab and pulled by under 0.2 eV/Å. One that does neither in 1.6 ps or 700 steps, or that nears the slab's next image, counts as not leaving. One that is clear counts as leaving if it has energy to spare. That is its kinetic energy along the normal, less the binding that remains and the numerical drift of the total energy, of which a hot molecule, or one with atoms that weren't kicked, is charged only its rise's share. The binding comes from the slab and the fragment calculated apart, each neutral and as it stands. Kicks are tried until one that takes it off and one that doesn't lie within 6%. That assumes that a stronger kick never does less, which can fail where the atom runs into others or can take them with it. Where that seemed likely, a weaker kick was tried too.", "limits": "This is one site and one direction, and counts only the first flight. What leaves is taken to be neutral, and the electrons stay in their lowest state that was found. Their total spin is free to change, which a real flight may be too quick for, and would then cost more. There are no vibrations, which would spread the threshold, and no spin–orbit coupling, which would lower it for a heavy open-shell atom. It isn't the ion energy at which sputtering begins, since an ion passes on only part of its energy, and that has to be turned outwards.", "check_against_measurements": "Three thresholds in r²SCAN were checked against electron-beam damage. A threshold's largest part is the energy to free an atom, which was checked by 24 elements' cohesive energies, without zero-point or spin–orbit terms. In r²SCAN those are a mean of 0.36 eV (6%) off, and the differences between elements 0.51 eV (25%), of which 94% have the right sign. The three thresholds meet the marks that were set beforehand, but those differences miss theirs, of 20%, so a comparison between elemental solids is rough. W's own cohesive energy is 8.06 eV, 9.4% under the measured one (Kittel, 2005). Its bonds to other elements weren't checked.", "slab": "W₆₀H₆, over 85 Å². The slab was cut from the bulk crystal, with 5 atomic layers. The lowest 2 are held at the bulk's places. The modified layer is the lowest, in r²SCAN+rVV10 in our DFT code, of those that learned potentials proposed after 10,810 trial structures. A plasma leaves a layer that is less ordered, and often thicker. Its lattice is r²SCAN+rVV10's, from our DFT code. Its free atoms were relaxed in r²SCAN in VASP, to a largest force of 0.03 eV/Å.", "threshold_in_r²SCAN": {"eV": 10.9, "between_eV": [10.75, 11.34], "found": "where the spare energy vanishes, by interpolation", "the_W_leaves_just_above_it_as": "W", "ratio_to_the_frozen_removal_energy": 1.07}, "the_kicked_atoms": {"about": "In r²SCAN, before the kick. Bonds are judged by distance, up to 1.25 times the covalent radii's sum, but none is counted between a compound's cations, and only one for an H on a non-metal. Bader's charges scatter by about 0.1 e between like atoms.", "kicked_mass_Da": 183.8, "depth_of_the_W_under_the_highest_atom_Å": 1.07, "bonds_to_the_rest_Å": {"W–W": [2.72, 2.73, 2.74, 2.75, 2.75, 2.75, 3.13, 3.15, 3.16, 3.17], "W–H": [1.89, 2.0, 2.02]}, "in_the_way": "Going straight, a kicked W would pass 1.56 Å from H 62. They're 1.89 Å apart at rest, and their covalent radii sum to 1.93. So it probably has to squeeze past, and the threshold may not be a measure of its bonds alone.", "Bader_charges_e": {"the_kicked_W": 0.35, "mean_of_the_atoms_that_hold_it": {"H": -0.43, "W": 0.12}}}, "frozen_removal_energy": {"about": "The energy to take the kicked atoms far away with every atom frozen, theirs and the slab's, as single points on the r²SCAN structure. The slab and the free atoms are each neutral, and each the lowest that a few starting spins led to. The other methods start from r²SCAN's electronic states, and only rVV10 has long-range dispersion. Nothing relaxes, so it's more than a desorption energy.", "eV": {"r²SCAN": 10.2, "r²SCAN+rVV10": 10.59, "PBEsol": 11.55, "RPBE": 9.51}, "the_methods": "agree that it costs energy", "spread_eV": 2.04, "spread_%_of_r²SCAN's": 20.0, "moments_in_r²SCAN_μB": {"free W": 6, "the slab that is left": 0.0}, "note": "That is r²SCAN's lowest state of the free atom, but the real one's has 4 unpaired electrons, by ASE's table."}, "trials_in_r²SCAN": [{"kick_eV": 10.75, "outcome": "W comes clear, but would fall back", "after_fs": 450, "steps_calculated": 235, "highest_rise_Å": 4.62, "kinetic_energy_along_the_normal_eV": 0.05, "binding_that_remains_eV": 0.18, "spare_eV": -0.15, "gained_by_changes_of_spin_state_eV": 0.01, "drift_of_the_total_energy_%_of_the_kick": 0.2}, {"kick_eV": 11.34, "outcome": "W leaves", "after_fs": 278, "steps_calculated": 143, "highest_rise_Å": 4.56, "kinetic_energy_along_the_normal_eV": 0.66, "binding_that_remains_eV": 0.19, "spare_eV": 0.46, "gained_by_changes_of_spin_state_eV": 0.01, "drift_of_the_total_energy_%_of_the_kick": 0.1}, {"kick_eV": 14.57, "outcome": "W leaves", "after_fs": 173, "steps_calculated": 86, "highest_rise_Å": 4.64, "kinetic_energy_along_the_normal_eV": 4.03, "binding_that_remains_eV": 0.18, "spare_eV": 3.84, "gained_by_changes_of_spin_state_eV": 0.01, "drift_of_the_total_energy_%_of_the_kick": 0.1}], "the_slowest_flight_that_left": {"about": "In r²SCAN, after the kick of 11.34 eV. The rise, the kinetic energy and the pull are along the normal, for the centre of mass of the kicked atoms with any ligands that hung on them, less any that have broken away. Their moment is that within the PAW spheres, which hold only part of it.", "columns": ["fs", "rise_Å", "kinetic_energy_eV", "the_cell's_potential_energy_eV", "pull_back_eV_per_Å", "moment_μB"], "rows": [[16.19, 0.54, 9.88, 1.35, 3.67, 0.0], [31.59, 1.02, 8.29, 2.93, 3.4, 1.46], [49.19, 1.51, 6.55, 4.58, 3.67, 2.12], [71.19, 2.04, 4.51, 6.48, 3.86, 2.74], [95.39, 2.51, 2.98, 7.99, 2.62, 3.79], [127.33, 3.02, 1.88, 9.2, 1.91, 4.15], [166.67, 3.51, 1.19, 9.79, 1.06, 4.38], [216.58, 4.01, 0.83, 9.88, 0.46, 4.5], [272.83, 4.51, 0.67, 10.16, 0.21, 4.53]], "hardest_pull_eV_per_Å": 3.99, "at_a_rise_of_Å": 1.84, "as_W_comes_clear": {"angle_from_the_normal_deg": 24, "kinetic_energy_of_its_sideways_motion_eV": 0.13, "kinetic_energy_of_the_slab_eV": 0.44, "largest_move_of_an_atom_of_the_slab_Å": 0.42}}, "least_energy_of_a_particle_that_could_give_the_kick": {"about": "By the kinematics of one elastic head-on collision, from the r²SCAN threshold. They hold only for one direct hit from behind the atom, as by an electron that has crossed a thin foil, and aren't thresholds for a plasma's ions.", "an_ion_eV": {"He": 131.0, "Ne": 30.6, "Ar": 18.6, "Kr": 12.7, "Xe": 11.2}, "an_electron_keV": 582.0}, "tests_of_the_method": {"The frozen removal energy in r²SCAN on a shifted 4×4 mesh": {"eV": 10.23, "difference_eV": 0.03, "difference_%": 0.3}}, "structure": {"about": "In Å, with atoms counted from 0.", "cell": [[10.485, 0.0, 0.0], [-3.813, 8.088, 0.0], [0.0, 0.0, 24.0]], "symbols": ["W", "W", "W", "W", "W", "W", "W", "W", "W", "W", "W", "W", "W", "W", "W", "W", "W", "W", "W", "W", "W", "W", "W", "W", "W", "W", "W", "W", "W", "W", "W", "W", "W", "W", "W", "W", "W", "W", "W", "W", "W", "W", "W", "W", "W", "W", "W", "W", "W", "W", "W", "W", "W", "W", "W", "W", "W", "W", "W", "W", "H", "H", "H", "H", "H", "H"], "positions": [[-0.477, 4.718, 2.0], [0.0, 7.414, 2.0], [1.43, 0.674, 2.0], [1.906, 3.37, 2.0], [2.383, 6.066, 2.0], [4.289, 2.022, 2.0], [4.766, 4.718, 2.0], [5.242, 7.414, 2.0], [6.672, 0.674, 2.0], [7.149, 3.37, 2.0], [-2.86, 6.066, 2.0], [-0.953, 2.022, 2.0], [0.953, 5.392, 4.235], [5.242, 0.0, 4.235], [2.86, 1.348, 4.235], [3.336, 4.044, 4.235], [3.813, 6.74, 4.235], [5.719, 2.696, 4.235], [6.196, 5.392, 4.235], [0.0, 0.0, 4.235], [8.102, 1.348, 4.235], [-1.906, 4.044, 4.235], [-1.43, 6.74, 4.235], [0.477, 2.696, 4.235], [2.381, 6.067, 6.472], [6.672, 0.674, 6.471], [4.29, 2.024, 6.469], [4.763, 4.717, 6.471], [5.243, 7.413, 6.467], [7.148, 3.371, 6.468], [-2.862, 6.066, 6.472], [1.43, 0.675, 6.469], [-0.954, 2.019, 6.466], [-0.476, 4.717, 6.465], [0.0, 7.415, 6.465], [1.903, 3.371, 6.47], [3.815, 6.738, 8.708], [8.103, 1.348, 8.701], [5.716, 2.709, 8.704], [6.19, 5.404, 8.705], [-0.002, 0.016, 8.708], [-1.9, 4.043, 8.702], [-1.433, 6.742, 8.701], [2.864, 1.354, 8.705], [0.469, 2.706, 8.698], [0.947, 5.405, 8.701], [5.229, 0.013, 8.703], [3.338, 4.047, 8.708], [5.242, 7.443, 10.891], [-0.969, 2.051, 10.881], [7.127, 3.384, 10.849], [-2.887, 6.088, 10.872], [1.384, 0.703, 10.853], [-0.472, 4.713, 10.851], [0.003, 7.441, 10.883], [4.287, 2.024, 10.903], [1.864, 3.414, 10.844], [2.372, 6.122, 10.849], [6.628, 0.733, 10.856], [4.748, 4.738, 10.927], [3.616, 3.46, 11.968], [-1.118, 6.153, 11.936], [4.11, 6.163, 11.995], [6.465, 4.767, 11.992], [-0.662, 8.841, 11.979], [-2.077, 0.79, 11.958]], "held_atoms": [0, 1, 2, 3, 4, 5, 6, 7, 8, 9, 10, 11, 12, 13, 14, 15, 16, 17, 18, 19, 20, 21, 22, 23], "kicked_atoms": [59], "direction_of_the_kick": [0, 0, 1], "moves_of_over_0.2_Å_by_the_end_of_the_trial_at_11.34_eV": {"W 59": [0.3, -0.63, 4.56], "H 60": [-0.2, -0.12, -0.02], "H 62": [-0.06, -0.04, -0.25], "H 63": [0.28, 0.25, 0.18]}}, "run_times": ["r²SCAN relaxation in VASP (66 atoms): 1,333 s on 32 vCPUs (AMD EPYC).", "single point in VASP (r²SCAN), 7 runs (65 to 66 atoms): 184 to 782 s each on 32 vCPUs (AMD EPYC, Intel Xeon).", "single points of a free atom or molecule in VASP, in several spin states (r²SCAN) (1 atoms): 588 s on 16 vCPUs (AMD EPYC).", "a leg of a r²SCAN trajectory in VASP, 15 runs (66 atoms): 1,788 to 5,206 s each on 32 vCPUs (AMD EPYC, Intel Xeon).", "single points in VASP (r²SCAN, r²SCAN+rVV10, PBEsol, RPBE), 2 runs (65 to 66 atoms): 292 to 363 s each on 32 vCPUs (AMD EPYC).", "single points of a free atom or molecule in VASP, in several spin states (r²SCAN, r²SCAN+rVV10, PBEsol, RPBE) (1 atoms): 1,094 s on 16 vCPUs (AMD EPYC).", "r²SCAN single point in VASP, with Bader's charges by critic2 (66 atoms): 281 s on 32 vCPUs (AMD EPYC)."]}